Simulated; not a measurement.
{"formula": "Rb2YPaTe4", "space_group": "P2/m", "property": "band gap", "method": {"name": "HSE06, without phonons or spin–orbit coupling", "program": "dft", "known_error": "In our tests HSE06 left no gap in two magnets that are measured to have one of about 1 eV or more."}, "notes": ["The calculation keeps the crystal's symmetry, so it could miss a gap that needs orbitals or charges to order, or atoms to pair.", "The remaining notes are on the crystal's structure and ground state.", "Few compounds of Pa have been made, so a missing competing phase is likelier than usual.", "A partly filled 5f shell has several states in r²SCAN, and a calculation can end in one that is up to 0.1 eV per atom above the lowest, with another gap and another ranking of the magnetic orders. In our tests, r²SCAN's volumes for metals with moments on uranium, plutonium or americium ran from 6% too small to 15% too large.", "The ground state's moments on protactinium are the spins alone, without the orbital moments that spin–orbit coupling brings. The real moments on protactinium, and their order, may be quite different, and in many such metals they vanish.", "DFT can miss strong correlation in the 5f bands of protactinium, so the real states at the Fermi level may be quite different.", "r²SCAN+rVV10 can give a metal moments that are too large, or that the real one lacks, and can choose the wrong order."], "caution": "Some of these results are doubtful; see the notes after them.", "values": {"band_gap_eV": 0.0}, "structure": {"cell": {"a": 7.844, "b": 4.447, "c": 8.889, "beta": 106.54}, "sites": [["Rb", "1a", 0, 0, 0], ["Rb", "1e", 0.5, 0.5, 0], ["Y", "1f", 0, 0.5, 0.5], ["Pa", "1g", 0.5, 0, 0.5], ["Te", "2m", 0.231, 0, 0.7041], ["Te", "2n", 0.2587, 0.5, 0.2921]], "relaxed_in": "r²SCAN+rVV10", "starting_structure": "a calculated one from the Alexandria database"}, "ground_state": {"method": "r²SCAN+rVV10", "program": "dft", "energy_above_hull_meV_per_atom": 20, "band_gap_eV": 0.0, "band_gap_with_spin_orbit_eV": 0.0, "magnetic_order": "antiferromagnetic", "kind_of_order_is_decided_in_this_method": false}, "notes_on_the_results": {"notes": ["The valence and conduction bands overlap, by at least 0.34 eV.", "HSE06's state is the lower of two that were found with the d or f orbitals filled differently, by 3 meV per atom.", "The remaining notes are on the crystal's structure and ground state.", "The magnetic order is undecided, since the lowest states are too close to rank with confidence.", "Spin–orbit coupling takes the ground state's density of states at the Fermi level from 0.27 to 0.33 per eV per atom."]}, "run_times": {"this_property": ["HSE06 single point with band energies, 2 runs (16 atoms, 30 k-points, bands at 9 k-points, spin-polarised): 30 to 33 min each on 32 vCPUs (Intel Xeon).", "PBEsol+U single point, 2 runs (16 atoms, 6 k-points, spin-polarised): 33 s to 3.8 min each on 4 vCPUs (Intel Xeon).", "PBEsol+U search for the lowest filling of the orbitals (16 atoms, 6 k-points, spin-polarised, light settings): 7.5 min on 4 vCPUs (Intel Xeon).", "Together these used 34 vCPU-hours."]}}